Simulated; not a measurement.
{"formula": "Zn2TiO4", "space_group": "P4_322", "property": "band gap", "method": {"name": "HSE06, without phonons or spin–orbit coupling, but for the values that name the coupling", "program": "dft", "known_error": "In our tests on 35 oxides of early transition metals to which it gave over 4 eV, HSE06's gap was always wider than the measured one, mostly an edge of absorption, by 1.0 eV on average."}, "values": {"band_gap_eV": 4.16, "gap_type": "direct", "valence_top_at": "Γ", "conduction_bottom_at": "Γ", "least_direct_gap_eV": 4.16, "band_gap_with_spin_orbit_eV": 4.15}, "measured": ["Measured on Zn2TiO4 (cubic inverse spinel, Fd-3m): optical gap 3.44 eV (direct Tauc plot, phase assigned within multiphase powder, diffuse reflectance Tauc plot).", "Measured on Zn2TiO4 (cubic inverse spinel, Fd-3m): optical gap 3.56 eV (direct Tauc plot, phase assigned within multiphase powder, diffuse reflectance Tauc plot)."], "structure": {"cell": {"a": 6, "c": 8.38}, "sites": [["Zn", "4a", 0, 0.2432, 0], ["Zn", "4c", 0.2533, 0.2533, 0.625], ["Ti", "4b", 0.5, 0.2377, 0], ["O", "8d", 0.0244, 0.2647, 0.2502], ["O", "8d", 0.2651, 0.4845, 0.0168]], "relaxed_in": "r²SCAN", "starting_structure": "a measured one from the Crystallography Open Database"}, "ground_state": {"method": "r²SCAN", "program": "dft", "energy_above_hull_meV_per_atom": 12, "band_gap_eV": 2.79, "magnetic_order": "none"}, "notes_on_the_results": {"notes": ["The gap with spin–orbit coupling is HSE06's, less the 0.01 eV that the coupling takes from the gap in r²SCAN on this structure."]}, "run_times": {"this_property": ["HSE06 single point with band energies (28 atoms, 32 k-points, bands at 3 k-points): 98 s on 16 vCPUs (AMD EPYC).", "r²SCAN+SOC single point with band energies (28 atoms, 36 k-points, with a search for the band edges): 5.7 min on 16 vCPUs (AMD EPYC).", "Together these used 1.9 vCPU-hours.", "Of these, the runs added for a study of the band edges with spin–orbit coupling used 91 vCPU-minutes."]}}